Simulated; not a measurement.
{"formula": "TbCu4Au", "space_group": "F-43m", "property": "surface energy and work function", "of": {"face": "(1 1 1)", "terminations": ["Au, with Cu at 0.50 Å beneath it as cut", "3 Cu, with Tb at 1.53 Å beneath it as cut"]}, "method": {"name": "r²SCAN on a slab", "program": "our DFT code", "known_error": "In our r²SCAN tests, work functions were 0.2 eV too low on average and up to 0.7 (37 faces of 16 crystals), and five elements' mean surface energies within 21% of measurement; compounds' are untested."}, "notes": ["The surface stress is rough: in our test on one face of a metal, it went from 0.8 to 1.9 N/m with the mesh and the thickness.", "The cut breaks 27.8 Cu–Au (2.93 Å), 13.9 Cu–Cu (2.48 Å), 13.9 Tb–Cu (2.93 Å) and 4.6 Tb–Au (3.06 Å) bonds per nm², for the two new faces together.", "The slab's two sides differ, so its energy and stress are their means, and any pair of numbers is in the order of the terminations.", "The slab is bare and stoichiometric. A learned potential (PET-OMat) chose its cut and starting positions, from which r²SCAN relaxed it, with its middle held. A reconstruction may have been missed, and no other thickness was tried.", "The values leave out spin–orbit coupling.", "The remaining notes are on the crystal's structure and ground state.", "Tb is calculated as trivalent, with its 4f electrons held in the core, so their moment and levels are left out. Its PAW file is pslibrary's, regenerated with an added f projector that was set by agreement with VASP.", "The ground state's values with spin–orbit coupling are our DFT code's without it, plus the changes that VASP finds in r²SCAN, since our DFT code can't add it with our PAW files that hold 4f electrons in the core."], "structure": {"cell": {"a": 7.065}, "sites": [["Tb", "4a", 0, 0, 0], ["Cu", "16e", 0.624, 0.624, 0.624], ["Au", "4c", 0.25, 0.25, 0.25]], "relaxed_in": "r²SCAN", "starting_structure": "a calculated one from the Materials Project", "slab": {"atoms": 24, "thickness_A": 16.3, "surface_cell": {"a": 5.0, "b": 5.0, "gamma": 120.0}}}, "values": {"mean_surface_energy_J_per_m2": 1.52, "work_function_eV": [4.54, 4.73], "mean_tensile_surface_stress_averaged_over_directions_N_per_m": 0.8, "outer_atoms_move_out_from_slab_middle_A": [{"Au": -0.24}, {"Cu": -0.03}]}, "ground_state": {"method": "r²SCAN", "program": "our DFT code", "energy_above_hull_meV_per_atom": 0, "magnetic_order_without_4f_moments": "none"}, "notes_on_the_results": {"notes": ["Another cut of this face gives 1.51 J/m², as the mean of its two sides."]}, "run_times": {"this_property": ["The learned potential PET-OMat, first guess at the structure, which DFT may not use (6 atoms): 9 s on 4 vCPUs (AMD EPYC).", "The learned potential PET-OMat, screening and relaxations of candidate slabs, 3 runs (at most 112 atoms): from 52 s (1 face) to 3.9 min (7 faces) on 16 vCPUs, summing to 5.8 min.", "Our DFT code, r²SCAN relaxation in a fixed cell, 7 runs (cell with vacuum): from 27 s (24 atoms, 64 k-points, 4 steps) to 1.9 min (48 atoms, 32 k-points, 4 steps) on 16 vCPUs (AMD EPYC), summing to 6.7 min.", "Our DFT code, r²SCAN single point, 9 runs: from 31 s (24 atoms, 121 k-points, cell with vacuum) to 92 s (48 atoms, 66 k-points, cell with vacuum) on 16 vCPUs (AMD EPYC), summing to 8.9 min.", "Our DFT code, r²SCAN single point, 3 runs (6 atoms): from 75 s (1,936 k-points) to 3.1 min (2,288 k-points) on 4 vCPUs (AMD EPYC), summing to 6.0 min.", "Together these used 6.1 vCPU-hours.", "These runs were for 7 cuts of its faces together."]}}